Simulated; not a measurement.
{"formula": "C2H7CeO8S", "space_group": "P-1", "property": "band gap", "method": {"name": "HSE06, without phonons or spin–orbit coupling", "program": "dft", "known_error": "We have no test on such magnets, and in our tests on 44 magnetic insulators of 3d metals HSE06 missed the measured gap by 0.7 eV on average."}, "notes": ["The least direct gap is taken within one spin.", "Coordinates of k are in the reciprocal axes of the conventional cell.", "The remaining notes are on the crystal's structure and ground state.", "r²SCAN leaves the 4f electron of trivalent Ce at the Fermi level, which can make an insulator a metal. A partly filled 4f shell has several states in r²SCAN, and a calculation can end in one that is up to 0.1 eV per atom above the lowest.", "r²SCAN+rVV10 can choose the wrong magnetic order, or give one to a crystal that really has none."], "caution": "The crystal's structure or ground state is in some doubt; see the notes after the results.", "structure": {"cell": {"a": 6.809, "b": 6.959, "c": 8.677, "alpha": 111.6, "beta": 89.48, "gamma": 107.33}, "sites": [["Ce", "2i", 0.1216, 0.3542, 0.1343], ["H", "2i", 0.0724, 0.9805, 0.7046], ["H", "2i", 0.1117, 0.1992, 0.43], ["H", "2i", 0.1803, 0.6927, 0.5103], ["H", "2i", 0.4042, 0.6893, 0.4542], ["H", "2i", 0.437, 0.958, 0.3378], ["H", "2i", 0.4211, 0.0571, 0.8339], ["H", "2i", 0.5001, 0.1769, 0.2633], ["C", "2i", 0.2643, 0.886, 0.1116], ["C", "2i", 0.4566, 0.0021, 0.2292], ["O", "2i", -0.0004, 0.1769, 0.3475], ["O", "2i", 0.1617, 0.5207, 0.7298], ["O", "2i", 0.1762, 0.6847, 0.0767], ["O", "2i", 0.1869, 0.9833, 0.0418], ["O", "2i", 0.2059, 0.2576, 0.8375], ["O", "2i", 0.2561, 0.635, 0.4175], ["O", "2i", 0.3168, 0.2504, 0.5709], ["O", "2i", 0.4966, 0.4553, 0.1739], ["S", "2i", 0.2972, 0.3945, 0.7407]], "relaxed_in": "r²SCAN+rVV10", "starting_structure": "a measured one from the Crystallography Open Database"}, "values": {"band_gap_eV": 4.49, "gap_type": "indirect", "valence_top_at": "zone-boundary point k = (0, 0, 0.5)", "conduction_bottom_at": "zone-boundary point k = (0.5, −0.5, 0)", "least_direct_gap_eV": 4.53, "least_direct_gap_at": "zone-boundary point k = (0.5, −0.5, 0)"}, "ground_state": {"method": "r²SCAN+rVV10", "program": "dft", "energy_above_hull_meV_per_atom": 34, "band_gap_eV": 1.01, "magnetic_order": "ferromagnetic", "kind_of_order_is_decided_in_this_method": false}, "notes_on_the_results": {"notes": ["Both edges belong to the majority spin.", "The remaining notes are on the crystal's structure and ground state.", "One compound that might be among its lowest competing phases, Ce₂(SO₄)₃·4H₂O (space group P2_1/c, with 116 atoms in its primitive cell), went uncalculated, so the energy above the hull may be too low.", "The magnetic order is undecided, since the lowest states are too close to rank with confidence.", "The magnetic order is in doubt, since the runs that ranked the orders may have filled the orbitals differently."]}, "run_times": {"this_property": ["HSE06 single point with band energies (38 atoms, 3×3×3 k-mesh, bands at 7 k-points, spin-polarised): 26 min on 16 vCPUs (AMD EPYC)."]}}